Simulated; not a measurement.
{"step": "Ta((CH3)3CNH)(NH)* → Ta((CH3)3CN)(NH)* + H*", "face": "ε-TaN(10-11)", "about": "Part of a network of reactions for the thermal atomic layer deposition of TaN on itself. The slab was cut from the crystal at rev-vdW-DF2's lattice (a = 5.210, c = 2.913 Å), and is 9.2 Å thick, with its lowest 58% of atoms held and N outermost. In rev-vdW-DF2 it had the lowest surface energy of 12 endings with the film's own formula, of 4 low-index faces that aren't polar, each in its smallest cell. In rev-vdW-DF2's tests of this slab with Cl, CO and an adatom, a finer k-mesh than the energies' moved an energy of adsorption by up to 0.02 eV (0.7%), a wider cell (where the site was the same) by 0.006 eV (0.3%), and more held layers by 0.03 eV (1.1%), where the percentages are of those energies' mean size. Vibrations are taken on a rigid slab, so by the reduced mass the stretch of a bond to one of its N, other than H's, can be a quarter or more too low. The film is taken to be this form of the crystal, though it may grow in another, or be amorphous.", "method": "Plane-wave PAW DFT in our DFT code. rev-vdW-DF2 made the structures and vibrations, from starts that learned potentials proposed, and r²SCAN+rVV10, optB88-vdW and RPBE are single points on those structures. optB88-vdW is close kin to rev-vdW-DF2, so their agreement shows little, and RPBE has no dispersion, so it binds large fragments too weakly. A star marks what is adsorbed. Each fragment is alone in its cell on a clean face, where a film that grows is crowded and rough. Energies are electronic, with no zero-point energy unless they say so. The slab is Ta48N48, with its lowest 56 atoms held, in a cell of 1.12 nm² by 27.5 Å, with a dipole correction. Its k-mesh is 2×2 shifted for structures and 3×3 shifted for energies, which are extrapolated from a Gaussian smearing of 0.2 eV. Each energy had a search for lower electronic states. rev-vdW-DF2's also tested for a magnet, and the other methods have spin only where it found one. Wavenumbers are with the slab held still, so by the reduced mass the stretch of a bond to one of its atoms is too low, by up to about half where that atom is much the lighter. Reactants and products are each at their lowest found, and apart, from runs that aren't among those timed here. Atoms count as bonded within 1.22 times the sum of their covalent radii plus 0.1 Å, and hollows of different stacking aren't told apart.", "search": "The learned potential PET-MAD began 18 scans and 40 guesses with the bonds half made, and refined the lowest, which it also tried at 24 other places. Another learned potential climbed from 32 copies of the lowest tops. DFT tried 3 of the lowest paths, and a lower one may exist. Moves between sites and conformers are taken to be faster than the step. One calculator jumped between all these structures, which is the likely cause of any warning on its trajectory's energy.", "known_errors": ["Against 15 barriers of small molecules on Ru, Rh, Ir and NiAl, derived from measurements (three are those of functionals that match molecular beams, one of them RPBE), the mean absolute error was 0.41 eV (46% of the mean size) in rev-vdW-DF2, 0.50 (55%) in r²SCAN+rVV10, 0.35 (39%) in optB88-vdW and 0.16 (18%) in RPBE. On average rev-vdW-DF2 put the 7 from the gas 0.56 eV (77%) too low, the 5 splittings on the surface 0.29 eV (31%) too low and the 3 recombinations 0.28 eV (22%) too high. In rev-vdW-DF2, 29 differences between them of over 0.2 eV (0.87 on average) were 58% off, and 86% had the right sign. So rev-vdW-DF2 missed our pass mark (0.2 eV and 25%, with differences under 50% off and 85% right in sign). RPBE met it. Trends between faces are barely tested. No measured case had a halogen, a precursor or a large ligand, or was on Mo or a silicide.", "In all 26 whole reactions that were checked against tabulated enthalpies (of metal halides, carbonyls and RuO₄), all four methods put the way from the gaseous precursor to the film too far uphill, by a mean 1.6 to 1.9 eV a molecule (47% to 57% of the mean size). Their spread doesn't show this error, and how it's shared among the steps is unknown.", "A random 162 steps were searched again on PET-MAD alone, about three times as hard and from another seed. In rev-vdW-DF2 its top was over 0.1 eV lower (about 14% of a typical barrier) in 24, and that much higher in 11. Only 10 of the lower ones were converged saddles that lead to the products, and those were at most 0.5 eV lower.", "As a test of the program alone, VASP made r²SCAN+rVV10 single points on the same structures for 1099 steps of smaller fragments without spin. Its barriers differed from our DFT code's by a mean 0.004 eV (0.6% of their mean size), and by at most 0.03."], "outcome": "The top is a saddle that was converged on DFT's forces, with a negative curvature along its mode. DFT relaxations from its two sides gave the structures before and after it. Those could stop at 0.05 eV/Å, so either may be a shelf and no true minimum.", "top_above_the_reactants_eV": {"rev-vdW-DF2": 0.77, "r²SCAN+rVV10": 0.82, "optB88-vdW": 0.88, "RPBE": 0.81, "range": "0.11 eV, 13% of their mean size (0.11 eV without RPBE)"}, "reaction_energy_eV": {"rev-vdW-DF2": -0.84, "r²SCAN+rVV10": -0.9, "optB88-vdW": -0.85, "RPBE": -0.72, "range": "0.18 eV, 22% of their mean size (0.06 eV without RPBE)", "signs": "agree"}, "rates": {"about": "By transition-state theory, at kT/h over the highest in free energy of the top and the two sides, with no tunnelling, diffusion or count of equivalent paths. Where two fragments meet, a constant is per site, and is to be multiplied by both coverages. The adsorbate's atoms vibrate harmonically on a rigid slab, with imaginary modes and those under 50 cm⁻¹ raised to that, which understates the entropy of what is loosely bound.", "°C": [200, 300, 400], "forward": {"rev-vdW-DF2_zero_point_change_to_the_top_eV": -0.17, "rev-vdW-DF2_prefactor_over_the_top_at_300_°C_per_s": "4.5e+12", "log10_rate_constant_per_s": {"rev-vdW-DF2": [6.1, 7.3, 8.2], "r²SCAN+rVV10": [5.7, 6.9, 7.8], "optB88-vdW": [5.0, 6.4, 7.3], "RPBE": [5.7, 6.9, 7.8], "range": [1.1, 0.9, 0.9], "range_without_RPBE": [1.1, 0.9, 0.9]}}, "backward": {"rev-vdW-DF2_zero_point_change_to_the_top_eV": -0.05, "rev-vdW-DF2_prefactor_over_the_top_at_300_°C_per_s": "9.1e+12", "log10_rate_constant_per_s": {"rev-vdW-DF2": [-3.7, -0.8, 1.3], "r²SCAN+rVV10": [-4.9, -1.7, 0.5], "optB88-vdW": [-5.0, -1.9, 0.4], "RPBE": [-3.0, -0.1, 1.8], "range": [2.0, 1.8, 1.4], "range_without_RPBE": [1.3, 1.1, 0.9]}}}, "in_rev-vdW-DF2": {"apart": {"Ta((CH3)3CNH)(NH)*": "Ta to 1 N and 4 Ta; N to 1 Ta (×2)", "Ta((CH3)3CN)(NH)*": "Ta to 1 N and 4 Ta; N to 1 Ta (×2)", "H*": "H to 2 Ta"}, "along_the_path": {"before": {"eV_against_the_top_on_the_structures_mesh": -0.63, "parting_N15–H16_Å": 1.04, "bonded": "Ta to 2 N and 4 Ta; C to 1 Ta; N to 1 Ta"}, "top": {"eV_against_the_top_on_the_structures_mesh": 0.0, "parting_N15–H16_Å": 1.38, "bonded": "Ta to 2 N and 4 Ta; N to 1 Ta"}, "after": {"eV_against_the_top_on_the_structures_mesh": -1.0, "parting_N15–H16_Å": 2.81, "bonded": "Ta to 2 N and 4 Ta; H to 2 Ta; N to 2 Ta"}}, "at_the_top": {"bonds_to_the_slab_Å": {"Ta1–N(s)": [2.08, 2.16], "Ta1–Ta(s)": [2.75, 3.21, 3.25, 3.39], "N17–Ta(s)": [2.06]}, "own_bonds_Å": {"C2–C6": 1.55, "C6–C7": 1.54, "C6–C11": 1.54, "Ta1–N15": 1.88, "C6–N15": 1.45, "Ta1–H16": 1.93, "Ta1–N17": 2.03}, "bader_charge_e": 0.01, "bader_charges_e": {"Ta1": 1.96, "C2": -0.07, "C6": 0.41, "C7": 0.02, "C11": 0.03, "N15": -1.19, "N17": -1.44}, "work_function_eV": {"clean": 4.28, "with_it": 3.57}, "d_band_centre_of_the_bonded_atoms_when_clean_eV": 0.95, "largest_move_of_a_slab_atom_Å": 0.16, "wavenumbers_cm-1": "1104i 52 70 83 101 105 142 158 179 223 240 275 286 326 353 387 489 502 535 546 586 596 684 729 782 866 902 941 986 1019 1098 1182 1198 1210 1274 1341 1363 1413 1428 1436 1440 1448 1481 1675 2727 2905 2928 2943 2994 3002 3014 3018 3022 3431", "structure_Å": "Ta1 0.00 0.00 1.08; C2 -3.07 2.34 2.24; H3 -3.65 1.85 1.42; H4 -2.33 3.09 1.89; H5 -3.83 2.88 2.82; C6 -2.35 1.24 3.07; C7 -3.37 0.17 3.47; H8 -3.81 -0.30 2.58; H9 -4.19 0.60 4.07; H10 -2.88 -0.62 4.06; C11 -1.72 1.89 4.31; H12 -2.49 2.35 4.95; H13 -1.18 1.13 4.90; H14 -1.00 2.67 4.01; N15 -1.29 0.63 2.29; H16 -1.75 0.81 0.99; N17 1.86 -0.79 1.25; H18 2.32 -1.23 2.05; Ta(s) -1.37 -0.05 -1.30; Ta(s) 0.60 2.54 -0.85; Ta(s) 0.61 -2.71 -0.85; N(s) 0.69 0.49 -0.90; Ta(s) 2.82 -0.10 -0.43; N(s) -0.88 -1.63 0.14"}}, "run_times": ["a search for a fragment's poses with the learned potential PET-MAD (114 atoms): 961 s on 16 vCPUs (Intel Xeon).", "a search for a step's saddles with the learned potential PET-MAD (114 atoms): 1,449 s on 16 vCPUs (AMD EPYC).", "rev-vdW-DF2 search for a saddle and its ends in our DFT code, with the learned potential PET-MAD choosing the steps, 2 runs (114 atoms): 1,271 to 8,182 s each on 16 vCPUs (AMD EPYC, Intel Xeon).", "rev-vdW-DF2 relaxation of a slab in our DFT code (96 atoms): 72 s on 16 vCPUs (AMD EPYC).", "rev-vdW-DF2 single point on a slab in our DFT code, with a search for lower electronic states, 3 runs (96 to 114 atoms): 88 to 1,113 s each on 16 vCPUs (AMD EPYC, Intel Xeon).", "r²SCAN+rVV10 single point on a slab in our DFT code, with a search for lower electronic states, 2 runs (96 to 114 atoms): 280 to 962 s each on 16 vCPUs (AMD EPYC, Intel Xeon).", "optB88-vdW single point on a slab in our DFT code, with a search for lower electronic states, 2 runs (96 to 114 atoms): 126 to 127 s each on 16 vCPUs (AMD EPYC, Intel Xeon).", "RPBE single point on a slab in our DFT code, with a search for lower electronic states, 2 runs (96 to 114 atoms): 103 to 155 s each on 16 vCPUs (Intel Xeon).", "searches for saddles and their ends with a learned potential, and not DFT (114 atoms): 31 s on one shared H100.", "rev-vdW-DF2 force constants of an adsorbate by finite differences in our DFT code, 3 runs (114 atoms): 946 to 3,518 s each on 16 vCPUs (AMD EPYC, Intel Xeon)."]}